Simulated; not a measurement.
{"formula": "K3AlO3", "space_group": "C2/m", "property": "elastic stiffness", "method": {"name": "r²SCAN, from the stresses under strains of about 1% with the atoms relaxed, at 0 K", "program": "dft", "known_error": "In our tests of r²SCAN on semiconductors and insulators without moments, the bulk modulus was typically 6% from the measured one (167 crystals), and the shear modulus 4%, mostly too high (57)."}, "notes": ["The constants are the independent ones, in Voigt's notation, with x along a and y in the plane of a and b.", "The first three moduli are a polycrystal's, as Hill's means of Reuss's and Voigt's bounds, and they give the sound speeds and the Debye temperature. The hydrostatic bulk modulus is a single crystal's, in the limit of zero pressure. The minimum conductivity is Cahill's estimate of what vibrations alone would carry in the same solid fully disordered, at high temperature, and isn't the crystal's.", "An elastically stable crystal can still have unstable vibrations.", "The remaining notes are on the crystal's structure and ground state.", "The gap in r²SCAN is typically 20 to 30% too narrow, by our tests."], "caution": "Some of these results are doubtful; see the notes after them.", "structure": {"cell": {"a": 6.977, "b": 10.969, "c": 6.433, "beta": 102.7}, "sites": [["K", "4g", 0, 0.1952, 0], ["K", "4h", 0, 0.2659, 0.5], ["K", "4i", 0.3718, 0, 0.1472], ["Al", "4i", 0.1623, 0, 0.6455], ["O", "4i", 0.0993, 0, 0.3541], ["O", "8j", 0.2171, 0.3687, 0.2378]], "relaxed_in": "r²SCAN", "starting_structure": "a calculated one from the Materials Project"}, "values": {"bulk_modulus_GPa": 45.9, "shear_modulus_GPa": 17.4, "young_modulus_GPa": 46.4, "poisson_ratio": 0.33, "elastically_stable": true, "elastic_constants_GPa": {"C11": 94.3, "C12": 20.7, "C13": 53.9, "C22": 68.2, "C23": 24.5, "C33": 65.7, "C44": 16.2, "C55": 34.5, "C66": 12.8, "C15": -3.7, "C25": -2.7, "C35": 5.7, "C46": 8.4}, "density_g_per_cm3": 2.66, "hydrostatic_bulk_modulus_GPa": 44.5, "bulk_modulus_bounds_GPa": [44.5, 47.4], "shear_modulus_bounds_GPa": [13.5, 21.3], "universal_anisotropy_index": 2.9, "bulk_over_shear_modulus": 2.64, "young_moduli_along_x_y_z_GPa": [48.0, 58.4, 30.4], "linear_compressibilities_along_x_y_z_per_TPa": [3.42, 10.6, 8.49], "longitudinal_sound_speed_km_per_s": 5.1, "transverse_sound_speed_km_per_s": 2.56, "mean_sound_speed_km_per_s": 2.87, "debye_temperature_K": 331, "minimum_lattice_thermal_conductivity_W_per_m_K": 0.85}, "ground_state": {"method": "r²SCAN", "program": "dft", "energy_above_hull_meV_per_atom": 0, "magnetic_order": "none"}, "notes_on_the_results": {"notes": ["The crystal is so anisotropic that its polycrystal's shear modulus, and what follows from that, is only a rough guide.", "The remaining notes are on the crystal's structure and ground state.", "Learned potentials relaxed some other structures of this formula and put them higher, and DFT didn't calculate them, so one may still be lower."]}, "run_times": {"this_property": ["r²SCAN relaxation in a fixed cell for the elastic constants, 9 runs (14 atoms, 96 k-points): from 10 s (1 step) to 20 s (4 steps) on 16 vCPUs (AMD EPYC), summing to 2.2 min."]}}